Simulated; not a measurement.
{"formula": "FeSnRuO6", "space_group": "P4_2nm", "property": "magnetocrystalline anisotropy and orbital moments", "method": {"name": "r²SCAN with spin–orbit coupling, by second variation with a local stand-in for r²SCAN's exchange–correlation kernel in the spins' response", "program": "dft", "known_error": "On 20 ferromagnetic metals in our tests, given their measured structures and orders, it had the measured easy direction for 15 and the anisotropy constant within a factor of two for 10, but another order can reverse its sign."}, "notes": ["The finest k-mesh has 1,728 points, with 116 empty bands and a smearing of 0.1 eV.", "An element's sites are numbered as they come in the structure.", "The remaining notes are on the crystal's structure and ground state.", "The magnetic orders were compared without spin–orbit coupling, which is strong on Ru, and can change which is lowest.", "r²SCAN+U can choose the wrong magnetic order, or give one to a crystal that really has none."], "caution": "The crystal's structure or ground state is in some doubt; see the notes after the results.", "values": {"anisotropy_constant_MJ_per_m3": null}, "structure": {"cell": {"a": 4.638, "c": 9.278}, "sites": [["Fe", "2a", 0, 0, 0], ["Sn", "2a", 0, 0, 0.3307], ["Ru", "2a", 0, 0, 0.665], ["O", "4c", 0.1881, 0.1881, 0.8281], ["O", "4c", 0.1941, 0.1941, 0.506], ["O", "4c", 0.2028, 0.2028, 0.1628]], "relaxed_in": "r²SCAN+U (U = 2.5 eV on Fe)", "starting_structure": "a calculated one from the Alexandria database"}, "ground_state": {"method": "r²SCAN+U", "program": "dft", "energy_above_hull_meV_per_atom": 35, "magnetic_order": "ferrimagnetic"}, "notes_on_the_results": {"notes": ["None of the figures below is given as a value, since it is an oxide or a halide that comes out as a metal, which is often false and then spoils the anisotropy.", "Spin–orbit coupling is added to the collinear state by second variation. In r²SCAN the spin moments within atomic spheres are Fe 3.83, Ru −1.49, O2 −0.03 μB. This calculation leaves out the U, so its moments and gap differ from the ground state's. The net spin moment gives μ₀M = 0.24 T. The magnetic atoms are taken to be those of Fe and Ru.", "The spins come out lying in the plane at right angles to c. Along c they cost 0.59 meV per magnetic atom more, so K = −1.89 MJ/m³, to within about 0.06 from the k-points and their smearing.", "Orbital moments within atomic spheres, in second variation, with the spins along c and then along a, and positive where parallel to the atom's spin: Fe 0.014 and 0.014; Ru −0.016 and −0.019; O1 0.001 and 0.003; O2 0.001 and 0.003; O3 −0.005 and 0.000 μB.", "In the calculated order, spins are opposed in all of the Fe–Ru pairs at 3.11 Å and in all at 3.62 Å. The real crystal's pattern can be another.", "The remaining notes are on the crystal's structure and ground state.", "The crystal comes out as a metal with its U, which suits insulators: a U favours moments, and an order of charges or orbitals that would open a gap can be missed."]}, "run_times": {"this_property": ["r²SCAN single point with force-theorem magnetic anisotropy, 2 runs (18 atoms, 216 k-points, spin-polarised): 44 s and 3.9 min (1,728-point k-mesh for the non-self-consistent bands) on 16 vCPUs (AMD EPYC).", "pymatgen, Ewald sums of magnetic dipoles: 1 s on 4 vCPUs (AMD EPYC).", "Together these used 74 vCPU-minutes."]}}